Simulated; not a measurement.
{"formula": "Na2Sb4O7", "space_group": "C2/c", "property": "spin–orbit splittings at the band edges", "method": {"name": "r²SCAN with spin–orbit coupling", "program": "dft", "known_error": "In our tests on 11 semiconductors with no atom heavier than tellurium, r²SCAN's split-off energies were typically 5% under the measured ones (in Carrier and Wei, arXiv:cond-mat/0403409), while its gaps are usually too narrow, and its spin splittings have had only one test against measurement (Sakano et al., arXiv:1205.3005)."}, "notes": ["The bands, and so the gap, were made self-consistent with spin–orbit coupling, with no atom moved.", "The crystal has an inversion, which with time reversal keeps every level twofold, so no band's spins are split.", "Coordinates of k are in the reciprocal axes of the conventional cell.", "The remaining notes are on the crystal's structure and ground state.", "The gap in r²SCAN is typically 20 to 30% too narrow, by our tests."], "values": {"r²SCAN_gap_without_the_coupling_eV": 3.36, "r²SCAN_gap_with_the_coupling_eV": 3.35, "valence_top_at": "near k = (0, 0.67, 0)", "conduction_bottom_at": "near k = (0.74, 0.01, −0.5)", "valence_spin_splitting_meV": 0, "valence_spin_splitting_coefficient_α_eV_Å": 0, "conduction_spin_splitting_meV": 0, "conduction_spin_splitting_coefficient_α_eV_Å": 0}, "structure": {"cell": {"a": 11.259, "b": 16.712, "c": 5.688, "beta": 117}, "sites": [["Na", "8f", 0.0801, 0.0931, 0.0731], ["Sb", "8f", 0.1421, 0.2453, 0.682], ["Sb", "8f", 0.214, 0.4318, 0.2758], ["O", "4e", 0, 0.8044, 0.25], ["O", "8f", 0.1357, 0.1357, 0.4932], ["O", "8f", 0.2067, 0.3158, 0.0422], ["O", "8f", 0.1935, 0.0131, 0.8996]], "relaxed_in": "r²SCAN", "starting_structure": "a measured one from the Crystallography Open Database"}, "ground_state": {"method": "r²SCAN", "program": "dft", "energy_above_hull_meV_per_atom": 0, "magnetic_order": "none"}, "notes_on_the_results": {"notes": ["Without the coupling, neither edge is a threefold level that lies clear of the other bands, so no split-off energy is given."]}, "run_times": {"this_property": ["r²SCAN+SOC single point with band energies (26 atoms, 24 k-points, with a search for the band edges over many further k-points): 30 s on 16 vCPUs (AMD EPYC)."]}}